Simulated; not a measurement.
{"film": "amorphous InGaZnO₄ of low density (5.24 g/cm³)", "defect": "an oxygen vacancy", "method": "Plane-wave PAW DFT in VASP 6.6.1, with the potentials In_d, Ga_d_GW, Zn, O and H, at 450 eV, in a periodic amorphous cell of about 72 metal atoms, made self-consistent at the one k-point (¼, ¼, ¼). Each run begins with a rough one in PBEsol, which in a charged cell gives a BRMIX warning, as it starts from neutral atoms. Every run is a single point at a structure that r²SCAN relaxed in our DFT code, in a cell that a learned potential had quenched. A defect's structure is a minimum from a search about one site. It needn't be the lowest there, nor its charge the stable one. The cell has one defect for about 100 O, and a uniform background cancels any charge. Its O are matched to the perfect film's by the least movement, which also names any vacant site, and a distance from the defect is from the nearest of that site and its H. r²SCAN and LAK are meta-GGAs, and HSE06 is a screened hybrid. A quadrupole coupling, as NMR sees it, is C_Q = eQV_zz/h, where V_zz is the largest principal value in size of the electric field gradient at the nucleus, with the atoms at rest and no spin. η is that tensor's asymmetry, from 0 to 1, and near 1 the sign of C_Q means little. Q is 2.85783 for ²H, −25.58 for ¹⁷O, 772 for ¹¹⁵In, 107 for ⁷¹Ga and 122 for ⁶⁷Zn, in mb (Pyykkö, Mol. Phys. 116, 1328, 2018), the last good to 8%. The cores are frozen, so their polarisation is left out. The atoms described are any H, any hydroxyl's O, the nearest metal to any H on metal and, where electrons are trapped, the nearby metal or pair of metals whose spheres gain most s electrons in r²SCAN. Beside an H, those must also match the metals that hold the electrons in our DFT code. If that leaves no O or no metal, the most changed one is added, which is that within 4 Å whose 1s level the defect moves most, up or down. In, Ga and Zn count as bonded to O within 2.65, 2.35 and 2.5 Å, and to H within 2.45, 2.2 and 2.25, and H to O within 1.3.", "film's_making": "The film is modelled by 8 cubic, periodic and stoichiometric cells of 168 atoms, with no surface and no hydrogen of their own. A learned potential cooled each from a melt, at 10 K/ps from 1,900 to 700 K, in a swollen box that it then released, which left it less dense, with wider voids. r²SCAN relaxed the cells to zero pressure, though a cube keeps a shear stress of about 1 GPa, and aged them: it put a vacancy (neutral, and +2) or a proton at each O, or a hydride beside each metal atom, relaxed, undid that and relaxed again, and kept any form that was over 0.04 eV lower with no O–O or metal–metal bond. A wider search can still find lower ones. A sputtered or ALD film isn't made so, and its structure may differ.", "known_errors": "Against PySCF's r²SCAN with all electrons in 11 small molecules, the gradients at In, Ga and Zn were on average 10 to 12% too small with the usual potentials, and 2 to 4% with semicore ones, which free the next s and p shells. With either they were about 4% too small at O, and 3% too large at H. In four cells of amorphous InGaZnO₄, semicore potentials raised In's by 10%, Ga's by 9% and Zn's by 4%. No value here is corrected for that. In five defects' cells with the usual potentials, a cutoff of 600 eV or four k-points moved an element's in r²SCAN by under 1% on average. No larger cell was tried, and no second code has repeated a film.", "lab_check": "Against seven measured couplings of Zn, Ga and O in crystalline oxides and hydroxides, r²SCAN's median miss was 20%, which misses our bar of 15%, LAK's 20% and HSE06's 18%. r²SCAN's were 20 to 26% too small at three Ga, 43% at the one Zn, and up to 17% too large at three O. With semicore potentials, which we tried afterwards, its median miss was 18%. We found none at In or H, or in a film.", "series": "Quadrupole couplings: oxygen vacancies in amorphous InGaZnO₄ of low density (5.24 g/cm³)", "cell": {"name": "cell 4, site 93", "atoms_with_no_defect": "In24 Ga24 Zn24 O96", "side_Å": 13.5, "film's_density_g/cm³": 5.24}, "charge": "0", "metals_about_the_vacant_site_in_the_perfect_film": "Ga2Zn", "atoms_within_4_Å_of_the_defect_or_described_below,_by_their_numbers_in_this_cell,_xyz_in_Å": "the vacant site: 0.00 0.00 0.00; Ga 38: 1.54 0.35 0.22; Ga 26: -0.28 -1.58 0.44; Zn 48: -2.01 1.11 -1.14; O 97: 1.97 0.56 -1.60; O 115: -1.31 -1.23 1.95; O 99: 1.39 2.20 0.70; O 124: -2.97 -0.19 -0.32; O 73: -1.40 -2.50 -0.89; O 137: -0.89 1.27 -2.72; O 116: 0.86 -2.94 0.96; Ga 28: 0.90 1.61 -2.68; O 114: 3.14 -0.38 1.00; Zn 53: 2.57 -2.20 0.97; Zn 68: -3.15 -0.51 1.54; In 19: 0.30 2.78 2.49; Ga 39: -3.15 -1.84 -1.21", "nuclei": [{"nucleus": "¹⁷O of atom 124", "is": "the most changed O within 4 Å", "neighbours_(and_how_many_O_each_metal_has)": "Zn at 1.82 Å (3 O), Ga at 1.88 Å (4 O), Zn at 1.90 Å (4 O)", "from_the_defect_Å": 2.99, "in_the_perfect_film": "Ga at 1.87 Å (4 O), Zn at 1.90 Å (4 O), Zn at 1.91 Å (4 O)", "moved_from_there_Å": 0.06, "in_the_perfect_film_in_r²SCAN": {"C_Q_MHz": 5.06, "η": 0.04}, "C_Q_MHz": {"r²SCAN": 5.61, "LAK": 5.33, "HSE06": 5.69}, "η": {"r²SCAN": 0.34, "LAK": 0.34, "HSE06": 0.34}}, {"nucleus": "⁷¹Ga of atom 38", "is": "a metal with a share of the trapped electrons", "neighbours": "O at 1.88, 1.91 and 1.93 Å; nearest metal Ga at 2.67 Å", "from_the_defect_Å": 1.6, "in_the_perfect_film": "O at 1.84, 1.85, 1.86 and 1.86 Å; nearest metal Zn at 2.96 Å", "moved_from_there_Å": 0.35, "s_electrons_gained_in_r²SCAN": 0.09, "in_the_perfect_film_in_r²SCAN": {"C_Q_MHz": 8.2, "η": 0.38}, "C_Q_MHz": {"r²SCAN": -11.9, "LAK": -12.9, "HSE06": -12.8}, "η": {"r²SCAN": 0.04, "LAK": 0.02, "HSE06": 0.03}}, {"nucleus": "⁷¹Ga of atom 26", "is": "a metal with a share of the trapped electrons", "neighbours": "O at 1.85, 1.86 and 1.97 Å; nearest metal Ga at 2.67 Å", "from_the_defect_Å": 1.67, "in_the_perfect_film": "O at 1.83, 1.83, 1.88 and 1.89 Å; nearest metal Zn at 3.11 Å", "moved_from_there_Å": 0.33, "s_electrons_gained_in_r²SCAN": 0.06, "in_the_perfect_film_in_r²SCAN": {"C_Q_MHz": -8.3, "η": 0.47}, "C_Q_MHz": {"r²SCAN": 9.5, "LAK": 10.0, "HSE06": 10.0}, "η": {"r²SCAN": 0.27, "LAK": 0.12, "HSE06": 0.2}}], "other_atoms_within_4_Å": {"columns": "the atom (and its neighbours), its distance from the defect in Å, C_Q in MHz in the perfect film in r²SCAN, the same here in r²SCAN, LAK and HSE06, and η here in r²SCAN", "rows": ["Zn 48 (3 O, was 4 O) 2.56 34.6 44.9 45.2 45.7 0.80", "O 97 (InGa2) 2.60 5.22 5.19 4.75 5.44 0.22", "O 115 (Ga2Zn) 2.65 -4.06 -4.37 -4.04 -4.54 0.90", "O 99 (InGa2) 2.69 6.17 5.96 5.48 6.23 0.36", "O 73 (InGa2) 3.00 5.36 5.53 5.06 5.83 0.41", "O 137 (Ga2Zn) 3.13 4.99 5.46 5.10 5.61 0.26", "O 116 (GaZn2) 3.21 5.08 4.50 4.06 4.68 0.09", "Ga 28 (4 O) 3.25 16.0 12.5 12.6 12.9 0.16", "O 114 (InGaZn) 3.32 6.12 5.88 5.44 6.09 0.76", "Zn 53 (3 O) 3.51 54.9 53.5 54.2 54.2 0.23", "Zn 68 (4 O) 3.54 21.3 20.3 20.8 20.5 0.67", "In 19 (5 O) 3.74 -372 -338 -335 -360 0.56", "Ga 39 (4 O) 3.85 12.5 13.9 13.9 14.2 0.18"]}, "run_times": ["r²SCAN ground state, with core levels and field gradients, in VASP, 2 runs (167 to 168 atoms): 655 to 691 s each on 16 vCPUs (AMD EPYC, Intel Xeon).", "LAK ground state, with core levels and field gradients, in VASP (167 atoms): 1,213 s on 16 vCPUs (AMD EPYC).", "HSE06 ground state, with core levels and field gradients, in VASP (167 atoms): 2,982 s on 16 vCPUs (AMD EPYC)."]}